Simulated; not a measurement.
{"formula": "Rb2KGaAs2", "space_group": "Ibam", "property": "band gap", "method": {"name": "HSE06, without phonons or spin–orbit coupling, but for the values that name the coupling", "program": "dft", "known_error": "In our tests on 150 semiconductors to which it gave 1 to 4 eV, HSE06 missed the measured gap by 0.3 eV on average, and was up to about 1 eV too narrow in ionic ones."}, "notes": ["HSE06's band edges were sought on its k-mesh, at points where the ground state's bands lie at or near their edges, and where its own levels pointed to a narrower gap. So a place that symmetry doesn't fix is usually taken from those bands, and is only rough.", "Coordinates of k are in the reciprocal axes of the conventional cell."], "structure": {"cell": {"a": 7.657, "b": 14.856, "c": 6.785}, "sites": [["Rb", "8j", 0.2269, 0.3254, 0], ["K", "4a", 0, 0, 0.25], ["Ga", "4b", 0.5, 0, 0.25], ["As", "8j", 0.1803, 0.5889, 0]], "relaxed_in": "r²SCAN+rVV10", "starting_structure": "a calculated one from the Alexandria database"}, "values": {"band_gap_eV": 1.24, "gap_type": "indirect", "valence_top_at": "near k = (0, 0.44, 0)", "conduction_bottom_at": "Γ", "least_direct_gap_eV": 1.27, "least_direct_gap_at": "Γ", "band_gap_with_spin_orbit_eV": 1.23}, "ground_state": {"method": "r²SCAN+rVV10", "program": "dft", "energy_above_hull_meV_per_atom": 0, "band_gap_eV": 0.89, "magnetic_order": "none"}, "notes_on_the_results": {"notes": ["At their nearest, the two edges' k-points lie 0.19 Å⁻¹ apart.", "The gap with spin–orbit coupling is HSE06's, less the 0.01 eV that the coupling takes from the gap in r²SCAN on this structure."]}, "run_times": {"this_property": ["HSE06 single point with band energies (12 atoms, 48 k-points, bands at 5 k-points): 29 s on 16 vCPUs (AMD EPYC).", "r²SCAN single point, 2 runs (12 atoms): 11 s (32 k-points) and 25 s (96 k-points) on 4 vCPUs.", "r²SCAN single point with band energies (12 atoms, 72 k-points, bands at 80 k-points): 11 s on 16 vCPUs (AMD EPYC).", "r²SCAN single point with band energies (12 atoms, 72 k-points, bands at 17 k-points): 17 s on 4 vCPUs (AMD EPYC).", "r²SCAN+SOC single point with band energies (12 atoms, 48 k-points, with a search for the band edges over many further k-points): 19 s on 16 vCPUs (AMD EPYC).", "Together these used 19 vCPU-minutes.", "Of these, the runs added for a study of the band edges with spin–orbit coupling (methods run: r²SCAN, r²SCAN+SOC) used 12 vCPU-minutes.", "A calculation may also rest on runs that weren't added for it."]}}